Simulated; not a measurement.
{"formula": "LiGaMo2O8", "space_group": "P-1", "property": "band gap", "method": {"name": "HSE06, without phonons or spin–orbit coupling, but for the values that name the coupling", "program": "dft"}, "notes": ["HSE06's band edges were sought on its k-mesh, at points where the ground state's bands lie at or near their edges, and where its own levels pointed to a narrower gap. So a place that symmetry doesn't fix is usually taken from those bands, and is only rough.", "Coordinates of k are in the reciprocal axes of the conventional cell."], "structure": {"cell": {"a": 6.719, "b": 7.09, "c": 7.309, "alpha": 91.03, "beta": 110.51, "gamma": 105.15}, "sites": [["Li", "2i", 0.229, 0.0518, 0.2496], ["Ga", "2i", 0.4048, 0.5998, 0.8199], ["Mo", "2i", 0.1774, 0.5334, 0.2842], ["Mo", "2i", 0.3314, 0.0755, 0.7872], ["O", "2i", 0.0914, 0.9822, 0.8299], ["O", "2i", 0.1146, 0.5518, 0.8465], ["O", "2i", 0.2412, 0.5396, 0.5404], ["O", "2i", 0.2525, 0.0753, 0.5381], ["O", "2i", 0.2807, 0.773, 0.2411], ["O", "2i", 0.3119, 0.3679, 0.2252], ["O", "2i", 0.422, 0.3414, 0.8887], ["O", "2i", 0.4812, 0.8837, 0.8462]], "relaxed_in": "r²SCAN", "starting_structure": "a measured one from the Crystallography Open Database"}, "values": {"band_gap_eV": 5.03, "gap_type": "indirect", "valence_top_at": "near k = (−0.66, 0.41, 0.41)", "conduction_bottom_at": "near k = (0.04, 0.25, 0.08)", "least_direct_gap_eV": 5.08, "least_direct_gap_at": "near k = (0.05, 0.42, −0.25)", "band_gap_with_spin_orbit_eV": 5.03}, "ground_state": {"method": "r²SCAN", "program": "dft", "energy_above_hull_meV_per_atom": 0, "band_gap_eV": 3.95, "magnetic_order": "none"}, "notes_on_the_results": {"notes": ["Spin–orbit coupling doesn't change the gap in r²SCAN on this structure, and so is taken not to change HSE06's."], "on_the_method": {"known_error": "In our tests on 35 oxides of early transition metals to which it gave over 4 eV, HSE06's gap was always wider than the measured one, mostly an edge of absorption, by 1.0 eV on average."}}, "run_times": {"this_property": ["HSE06 single point with band energies (24 atoms, 18 k-points, bands at 9 k-points): 27 s on 16 vCPUs (AMD EPYC).", "r²SCAN+SOC single point with band energies (24 atoms, 36 k-points, with a search for the band edges over many further k-points): 29 s on 16 vCPUs (AMD EPYC).", "Together these used 15 vCPU-minutes.", "Of these, the runs added for a study of the band edges with spin–orbit coupling (methods run: r²SCAN+SOC) used 7.7 vCPU-minutes.", "A calculation may also rest on runs that weren't added for it."]}}